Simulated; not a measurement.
{"formula": "Ca3PuO6", "space_group": "R-3", "property": "Bader charges", "method": {"name": "r²SCAN+U (U = 1 eV on Pu), with Bader's analysis of the density", "program": "our DFT code", "known_error": "In our tests on over 100 crystals, our DFT code's and VASP's mean charges of an element differed by 0.01 e in the median, and by about 0.3 e at most, in perchlorates, where our DFT code's match a calculation with all the electrons."}, "notes": ["A Bader charge is not an oxidation state: in a salt it's usually smaller, and in an alloy it also counts how the atoms share the space.", "Our own script averages the atoms' charges, and gives any maximum of the density on a bond between two like atoms of a non-metal or metalloid to those atoms.", "The values leave out spin–orbit coupling.", "The remaining notes are on the crystal's structure and ground state.", "With spin–orbit coupling a gap in r²SCAN+U is usually too narrow, so it needn't be nearer the real one than the gap without.", "r²SCAN+U can choose the wrong magnetic order, or give one to a crystal that really has none."], "caution": "The crystal's structure or ground state is in some doubt; see the notes after the results.", "structure": {"cell": {"a": 9.576, "c": 11.348}, "sites": [["Ca", "18f", 0.039, 0.2675, 0.21], ["Pu", "3a", 0, 0, 0], ["Pu", "3b", 0, 0, 0.5], ["O", "18f", 0.0264, 0.1803, 0.8867], ["O", "18f", 0.029, 0.1983, 0.4055]], "relaxed_in": "r²SCAN+U (U = 1 eV on Pu)", "starting_structure": "a calculated one from the Alexandria database"}, "values": {"mean_charges_e": {"Ca": 1.59, "Pu": 2.64, "O": -1.24}, "mean_basin_volumes_Å3": {"Ca": 12.3, "Pu": 14.0, "O": 16.6}}, "ground_state": {"method": "r²SCAN+U", "program": "our DFT code", "energy_above_hull_meV_per_atom": 0, "magnetic_order": "ferromagnetic", "kind_of_order_is_decided_in_this_method": false}, "notes_on_the_results": {"notes": ["The remaining notes are on the crystal's structure and ground state.", "The ground state's moments on plutonium are the spins alone, without the orbital moments that spin–orbit coupling brings. The real moments on plutonium, and their order, may be quite different, or they may vanish.", "The magnetic order is undecided, since the lowest states are too close to rank with confidence.", "The gap depends on the order: in r²SCAN+U and on the same k-points, another state, with opposed spins and no net moment, has a gap that is 0.10 eV wider.", "An order of the f orbitals shifts atoms by up to 0.01 Å, which is averaged out in the structure that is given."]}, "run_times": {"this_property": ["Our DFT code, r²SCAN+U single point with Bader charges (20 atoms, 128 k-points, spin-polarised): 71 s on 16 vCPUs (Intel Xeon)."]}}